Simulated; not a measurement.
{"formula": "C13H15NO5", "space_group": "P-1", "property": "electric field gradients and quadrupole couplings", "method": {"name": "r²SCAN+rVV10", "program": "dft", "known_error": "In our tests on 74 crystals, 83 quadrupole couplings of various elements lay typically 10% from the measured ones, and within 25% four times in five, though small ones can be far off."}, "notes": ["The gradients are for atoms at rest. Vzz is the tensor's principal value of largest size. A coupling is the size of eQVzz/h, for the isotope's tabulated quadrupole moment Q (Stone, IAEA, INDC(NDS)-0833, 2021). A site's number counts its element's sites in the structure's order.", "Our tests had no ²H, and no ¹⁴N in a molecule. Where water or a CH₃, NH₃ or NH₄ group turns, a measured coupling is an average, and can be far smaller.", "The remaining notes are on the crystal's structure and ground state.", "In a crystal of molecules, the gap in r²SCAN+rVV10 was typically 35 to 45% narrower than by G₀W₀ in our tests."], "caution": "Some of these results are doubtful; see the notes after them.", "structure": {"cell": {"a": 8.363, "b": 8.321, "c": 8.98, "alpha": 107.95, "beta": 103.19, "gamma": 95.63}, "sites": [["C", "2i", 0.0793, 0.2288, 0.4593], ["C", "2i", 0.1552, 0.2343, 0.9172], ["C", "2i", 0.167, 0.1845, 0.2236], ["C", "2i", 0.2147, 0.056, 0.0897], ["C", "2i", 0.2182, 0.0934, 0.9486], ["C", "2i", 0.2208, 0.3808, 0.5507], ["C", "2i", 0.2714, 0.4528, 0.429], ["C", "2i", 0.2658, 0.9091, 0.1108], ["C", "2i", 0.2824, 0.9827, 0.831], ["C", "2i", 0.3284, 0.8014, 0.9935], ["C", "2i", 0.3416, 0.9205, 0.5749], ["C", "2i", 0.3375, 0.8382, 0.8535], ["C", "2i", 0.3803, 0.6191, 0.1492], ["H", "2i", 0.0325, 0.728, 0.5954], ["H", "2i", 0.0605, 0.2397, 0.1753], ["H", "2i", 0.0483, 0.1595, 0.5371], ["H", "2i", 0.1702, 0.5079, 0.3727], ["H", "2i", 0.1807, 0.4779, 0.641], ["H", "2i", 0.2563, 0.7969, 0.5165], ["H", "2i", 0.2509, 0.5928, 0.1529], ["H", "2i", 0.2565, 0.8814, 0.2184], ["H", "2i", 0.3392, 0.9864, 0.4873], ["H", "2i", 0.3262, 0.3387, 0.6157], ["H", "2i", 0.3844, 0.5509, 0.4843], ["H", "2i", 0.3928, 0.7552, 0.7687], ["H", "2i", 0.4358, 0.505, 0.1392], ["H", "2i", 0.4523, 0.7248, 0.2589], ["H", "2i", 0.4676, 0.8999, 0.6219], ["O", "2i", 0.0291, 0.4477, 0.8333], ["O", "2i", 0.1257, 0.1069, 0.3315], ["O", "2i", 0.2853, 0.0304, 0.7009], ["O", "2i", 0.3085, 0.319, 0.3034], ["O", "2i", 0.3878, 0.6607, 1.0077], ["N", "2i", 0.0931, 0.3367, 0.8738]], "relaxed_in": "r²SCAN+rVV10", "starting_structure": "a measured one from the Crystallography Open Database"}, "values": {"sites": {"C1": {"Vzz_1e21_V_per_m2": 4.08, "asymmetry": 0.18}, "C2": {"Vzz_1e21_V_per_m2": -0.24, "asymmetry": 0.61}, "C3": {"Vzz_1e21_V_per_m2": -3.42, "asymmetry": 0.78}, "C4": {"Vzz_1e21_V_per_m2": 2.51, "asymmetry": 0.36}, "C5": {"Vzz_1e21_V_per_m2": 1.6, "asymmetry": 0.58}, "C6": {"Vzz_1e21_V_per_m2": -0.54, "asymmetry": 0.28}, "C7": {"Vzz_1e21_V_per_m2": 3.96, "asymmetry": 0.14}, "C8": {"Vzz_1e21_V_per_m2": 1.42, "asymmetry": 0.29}, "C9": {"Vzz_1e21_V_per_m2": -3.23, "asymmetry": 0.1}, "C10": {"Vzz_1e21_V_per_m2": -3.5, "asymmetry": 0.1}, "C11": {"Vzz_1e21_V_per_m2": 4.63, "asymmetry": 0.09}, "C12": {"Vzz_1e21_V_per_m2": 1.06, "asymmetry": 0.13}, "C13": {"Vzz_1e21_V_per_m2": 4.76, "asymmetry": 0.16}, "H1": {"Vzz_1e21_V_per_m2": 2.58, "asymmetry": 0.06, "isotope": "2H", "quadrupole_coupling_size_MHz": 0.178, "highest_NQR_line_MHz": 0.136}, "H2": {"Vzz_1e21_V_per_m2": 2.4, "asymmetry": 0.02, "isotope": "2H", "quadrupole_coupling_size_MHz": 0.166, "highest_NQR_line_MHz": 0.125}, "H3": {"Vzz_1e21_V_per_m2": 2.71, "asymmetry": 0.08, "isotope": "2H", "quadrupole_coupling_size_MHz": 0.187, "highest_NQR_line_MHz": 0.144}, "H4": {"Vzz_1e21_V_per_m2": 2.52, "asymmetry": 0.06, "isotope": "2H", "quadrupole_coupling_size_MHz": 0.174, "highest_NQR_line_MHz": 0.134}, "H5": {"Vzz_1e21_V_per_m2": 2.71, "asymmetry": 0.01, "isotope": "2H", "quadrupole_coupling_size_MHz": 0.187, "highest_NQR_line_MHz": 0.141}, "H6": {"Vzz_1e21_V_per_m2": 2.71, "asymmetry": 0.09, "isotope": "2H", "quadrupole_coupling_size_MHz": 0.187, "highest_NQR_line_MHz": 0.145}, "H7": {"Vzz_1e21_V_per_m2": 2.6, "asymmetry": 0.08, "isotope": "2H", "quadrupole_coupling_size_MHz": 0.18, "highest_NQR_line_MHz": 0.139}, "H8": {"Vzz_1e21_V_per_m2": 2.98, "asymmetry": 0.08, "isotope": "2H", "quadrupole_coupling_size_MHz": 0.206, "highest_NQR_line_MHz": 0.159}, "H9": {"Vzz_1e21_V_per_m2": 2.75, "asymmetry": 0.1, "isotope": "2H", "quadrupole_coupling_size_MHz": 0.19, "highest_NQR_line_MHz": 0.147}, "H10": {"Vzz_1e21_V_per_m2": 2.79, "asymmetry": 0.02, "isotope": "2H", "quadrupole_coupling_size_MHz": 0.193, "highest_NQR_line_MHz": 0.146}, "H11": {"Vzz_1e21_V_per_m2": 2.7, "asymmetry": 0.07, "isotope": "2H", "quadrupole_coupling_size_MHz": 0.187, "highest_NQR_line_MHz": 0.143}, "H12": {"Vzz_1e21_V_per_m2": 2.89, "asymmetry": 0.1, "isotope": "2H", "quadrupole_coupling_size_MHz": 0.2, "highest_NQR_line_MHz": 0.155}, "H13": {"Vzz_1e21_V_per_m2": 2.74, "asymmetry": 0.08, "isotope": "2H", "quadrupole_coupling_size_MHz": 0.189, "highest_NQR_line_MHz": 0.146}, "H14": {"Vzz_1e21_V_per_m2": 2.71, "asymmetry": 0.08, "isotope": "2H", "quadrupole_coupling_size_MHz": 0.187, "highest_NQR_line_MHz": 0.144}, "H15": {"Vzz_1e21_V_per_m2": 2.63, "asymmetry": 0.08, "isotope": "2H", "quadrupole_coupling_size_MHz": 0.182, "highest_NQR_line_MHz": 0.14}, "O1": {"Vzz_1e21_V_per_m2": 23.6, "asymmetry": 0.01, "isotope": "17O", "quadrupole_coupling_size_MHz": 14.6, "highest_NQR_line_MHz": 4.37}, "O2": {"Vzz_1e21_V_per_m2": -17.8, "asymmetry": 0.91, "isotope": "17O", "quadrupole_coupling_size_MHz": 11.0, "highest_NQR_line_MHz": 2.96}, "O3": {"Vzz_1e21_V_per_m2": 17.3, "asymmetry": 0.66, "isotope": "17O", "quadrupole_coupling_size_MHz": 10.7, "highest_NQR_line_MHz": 3.0}, "O4": {"Vzz_1e21_V_per_m2": -18.1, "asymmetry": 0.88, "isotope": "17O", "quadrupole_coupling_size_MHz": 11.2, "highest_NQR_line_MHz": 3.03}, "O5": {"Vzz_1e21_V_per_m2": 16.9, "asymmetry": 0.65, "isotope": "17O", "quadrupole_coupling_size_MHz": 10.5, "highest_NQR_line_MHz": 2.94}, "N": {"Vzz_1e21_V_per_m2": 3.09, "asymmetry": 0.62, "Vzz_axis": "along its bonds to C and O", "isotope": "14N", "quadrupole_coupling_size_MHz": 1.53, "highest_NQR_line_MHz": 1.38}}}, "ground_state": {"method": "r²SCAN+rVV10", "program": "dft", "energy_above_hull_meV_per_atom": 321, "magnetic_order": "none"}, "notes_on_the_results": {"notes": ["By Löwdin's projections, N's p orbital along the axis of Vzz holds 1.09 electrons, and the two across it 1.26 each on average. These counts move charge from anions to cations, so they compare only between sites with like neighbours, and to about 0.03 electron. In our tests an imbalance of under 0.2 electron followed the gradient poorly.", "Where the asymmetry is near 1, Vzz's sign and axis say little.", "The remaining notes are on the crystal's structure and ground state.", "Its volume ends 6% smaller than in the measured structure from which it began. The calculation leaves out thermal and zero-point expansion."]}, "run_times": {"this_property": ["r²SCAN+rVV10 single point with electric field gradients (68 atoms, 96 k-points): 55 s on 16 vCPUs (Intel Xeon).", "r²SCAN+rVV10 single point (68 atoms, 96 k-points): 92 s on 16 vCPUs (Intel Xeon).", "Together these used 39 vCPU-minutes."]}}